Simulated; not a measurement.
{"formula": "CrBr3", "space_group": "R-3", "property": "a calculation that gave no result", "of": "relaxed structure and ground state", "method": {"name": "OFR2", "program": "VASP 6.6.1", "in_general": "The crystal is relaxed with density functional theory in VASP, a plane-wave PAW code, using OFR2, a meta-GGA functional that takes the density's Laplacian in place of the orbitals' kinetic energy, with spin. DFT starts from a learned potential's guess (PET-MAD or PET-OMat) where that lies near the starting structure, and from the starting structure too where the guess goes far. A few collinear magnetic orders are tried wherever a moment survives, and the relaxation keeps the starting symmetry unless such an order lowers it. All this is at 0 K, for perfectly ordered crystals, without zero-point energy, spin–orbit coupling, a Hubbard U or long-range dispersion forces. VASP gives the energies, forces and stresses, and our own optimiser moves the atoms and the cell, with the stress corrected for the finite cutoff. In our tests 14 of 17 magnets with up to four atoms gave a result, for 4 to 38 core-hours each, and most larger ones hadn't after three hours on 16 CPUs. Its stress missed its energy's slope by enough to move the volumes of elemental H, Mn and Fe by 4 to 5%, and its forces on Zr were noisy by up to 0.08 eV/Å. Two elements that it doesn't take here converged in it to energies that seem too low by over 0.1 eV per atom, and a compound could do the same.", "caveats": ["It is sometimes given in P3, a subgroup of this structure's R-3."]}, "notes": ["Its times may leave out other runs that it had begun."], "structure": {"relaxed_in": null, "starting_structure": "a measured one from the Crystallography Open Database", "before_relaxation": {"space_group": "R-3", "cell": {"a": 6.26, "c": 18.2}, "sites": [["Cr", "6c", 0, 0, 0.1667], ["Br", "18f", 0, 0.3333, 0.0887]]}}, "notes_on_the_results": {"notes": ["The electrons settled in another state when the bands were calculated."]}, "run_times": {"this_calculation": ["VASP, OFR2 single point, 8 runs (light settings): from 59 s (8 atoms, 25 k-points) to 6.7 min (8 atoms, 25 k-points, spin-polarised) on 4 vCPUs, summing to 24 min.", "VASP, OFR2 single point, 5 runs (spin-polarised, light settings): from 2.5 min (16 atoms, 16 k-points) to 13 min (32 atoms, 8 k-points) on 16 vCPUs (AMD EPYC), summing to 32 min.", "The learned potential PET-OMat, finite-difference Hessian to precondition DFT's relaxation, 8 runs: from 8 s (8 atoms) to 44 s (16 atoms) on 4 vCPUs (AMD EPYC), summing to 2.0 min.", "VASP, OFR2 relaxation, with its SCF unconverged (8 atoms, 25 k-points, spin-polarised): 44 min on 16 vCPUs (AMD EPYC).", "VASP, check of an input that wasn't run, unfinished: 2 s on 16 vCPUs (AMD EPYC).", "VASP, OFR2 relaxation, 6 runs (spin-polarised): from 14 min (8 atoms, 16 k-points, 4 steps) to 2.3 h (16 atoms, 50 k-points, 4 steps) on 16 vCPUs (AMD EPYC), summing to 6.6 h.", "VASP, OFR2 relaxation, 2 runs (spin-polarised, 6 steps): 43 min (16 atoms, 64 k-points) and 6.7 h (32 atoms, 32 k-points) on 32 vCPUs (AMD EPYC).", "VASP, OFR2 single point with band energies, 3 runs (16 atoms, 50 k-points, spin-polarised): from 23 min to 38 min (both of those: bands at 180 k-points) on 16 vCPUs, summing to 85 min.", "Together these used 387 vCPU-hours."]}}